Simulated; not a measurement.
{"formula": "SrPd2SnSi", "space_group": "P4/nmm", "property": "electron–phonon coupling and superconductivity", "method": {"name": "Harmonic phonons and their coupling to the electrons by linear response in r²SCAN, without spin–orbit coupling, and then the isotropic Eliashberg equations, with an assumed μ* of 0.13, the conventional value (arXiv:cond-mat/9604124), which we take at the phonons' root mean square energy", "program": "dft", "known_error": "In our tests on 39 superconductors it gave 0.3 to 5.5 times the measured transition temperature, and typically 1.3 times, on 20 its λ was typically 1.5 times the value inferred from experiment, and a few metals that hardly superconduct, or don't, got transitions of up to 12 K."}, "notes": ["The mesh of phonons stands for a supercell 13 Å wide. The electrons' smearing of 0.4 eV, with which the phonons were calculated, can hide a weak charge-density wave. For the sums over the Fermi surface, the phonons and their coupling were interpolated onto a much denser mesh.", "Spin fluctuations are left out, and if they are strong here they would lower the transition, or remove it.", "Our own script gets the gap at 0 K, which is Δ and not 2Δ, from the isotropic transition by Mitrović's fit, the coherence length from that gap, and the penetration depth from λ and the plasma energy, as means over directions for a crystal without defects."], "structure": {"origin_choice": 2, "cell": {"a": 4.439, "c": 10.477}, "sites": [["Sr", "2c", 0.25, 0.25, 0.2358], ["Pd", "2a", 0.75, 0.25, 0], ["Pd", "2c", 0.25, 0.25, 0.6624], ["Sn", "2b", 0.75, 0.25, 0.5], ["Si", "2c", 0.25, 0.25, 0.893]], "relaxed_in": "r²SCAN", "starting_structure": "a guess, made by putting other elements into another crystal's structure, and relaxing or resizing it with learned potentials"}, "values": {"electron_phonon_coupling_lambda": 0.67, "lambda_by_the_element_that_moves": {"Sr": 0.08, "Pd": 0.4, "Sn": 0.1, "Si": 0.09}, "three_lowest_branches_share_of_lambda_percent": 42, "most_strongly_coupled_share_of_the_zone_that_gives_half_of_lambda_percent": 38, "superconducting_temperature_K": 2.2, "superconducting_temperature_at_other_mu_star_K": {"0.10": 3.0, "0.16": 1.5}, "superconducting_temperature_anisotropic_K": 3.0, "superconducting_temperature_by_mcmillans_formula_K": 2.5, "superconducting_temperature_by_allen_and_dynes_formula_K": 2.6, "superconducting_gap_meV": 0.34, "gap_spread_percent": 120, "london_penetration_depth_nm": 54, "coherence_length_nm": 230, "sommerfeld_coefficient_with_phonon_enhancement_mJ_per_K2_per_mol_of_formula_units": 9.0, "states_of_both_spins_at_fermi_level_per_eV_per_atom": 0.45, "plasma_energy_eV": 4.8, "root_mean_square_fermi_speed_1e6_m_per_s": 0.63, "coupling_weighted_logarithmic_mean_phonon_energy_meV": 9.0, "coupling_weighted_root_mean_square_phonon_energy_meV": 14, "lambda_times_mean_square_phonon_energy_meV2": 130, "phonon_energy_below_which_half_of_lambda_lies_meV": 8.4, "highest_phonon_energy_meV": 39}, "ground_state": {"method": "r²SCAN", "program": "dft", "energy_above_hull_meV_per_atom": 0, "magnetic_order": "none"}, "notes_on_the_results": {"notes": ["The anisotropic transition temperature is from equations that let the gap vary over the Fermi surface, and follow the density of states away from the Fermi level. At a quarter of that temperature, the middle 90% of the states at the Fermi level have gaps of 0.20 to 0.63 meV, a spread of 115% of their mean.", "With an eighth of the points on the mesh for the Fermi surface, λ comes out within 1%, and the transition within 0.1 K. The full mesh's density of states is within 3% of the converged one. The phonons' own mesh wasn't refined. At q = (0, 0, 0.5), q = (0.5, 0, 0.5) and q = (0.5, 0.5, 0.5) in the reciprocal axes of the cell that is given, where a distortion would double the primitive cell, the phonons are merely interpolated, so an instability there could be missed."]}, "run_times": {"this_property": ["r²SCAN single point, 2 runs (10 atoms): 10 s (75 k-points) and 19 s (432 k-points) on 4 vCPUs (Intel Xeon).", "r²SCAN relaxation (10 atoms, 196 k-points, 2 steps): 10 s on 16 vCPUs (Intel Xeon).", "r²SCAN DFPT electron–phonon coupling with its ground state, Boltzmann resistivity and Eliashberg equations (10 atoms, 216 k-points, 8-point q-mesh, 4,096-point fine k- and q-mesh): 29 min on 60 vCPUs (Intel Xeon).", "Together these used 29 vCPU-hours."]}}